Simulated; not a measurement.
{"material": "amorphous Zn₇₁In₂₉ oxide", "family": "amorphous oxide semiconductors", "design": {"base": "Zn", "second": "In", "second_percent": 29, "third": null, "third_percent": 0, "fourth": null, "fourth_percent": 0}, "nominal_atomic_percent": {"In": 13.52, "O": 53.38, "Zn": 33.1}, "method": "One cell of this glass, which learned potentials quenched from the melt and DFT then relaxed. One cell's values scatter about the glass's. Springs kept the hot anions from pairing. So fast a quench leaves more disorder than a real glass has, and the composition may really crystallise or unmix. VASP then calculated the cells in r²SCAN+rVV10 at one k-point, without spin. A cell counts as relaxed if no force is over 0.15 eV/Å. A learned potential proposes how the ions follow a strain or a field, and directions in which it slides are pinned. That can leave one cell's modulus a fifth too high. The moduli are Voigt's averages, an upper bound. Neighbours are counted within 1.32 times the cation's usual distance to its three nearest anions, and their means are over the cations. The mean bond length averages each kind of bond's median. The formation energy is from the elements' crystals and molecules, whose runs had their own cutoff and k-meshes, with no correction. The electrons' responses are plain r²SCAN's. ε∞ is from our DFT code, by perturbation theory on a 3×3×3 mesh, with the cells as VASP had relaxed them. The ions' part of κ is VASP's, with Born charges from a finite field at one k-point. The spectrum is VASP's, of independent electrons on a 3×3×3 mesh, with the empty bands raised by HSE06's shift. Tauc's line is fitted where α is 30,000 to 200,000 per cm, and no gap is given where it ends well below the cells' lowest transitions. The index is at 633 nm, from our DFT code's ε∞, with that spectrum's dispersion.", "check_against_measurements": {"summary": "Against measurements on dense films and bulk glasses of oxides and oxynitrides, this method's mean error, and its root-mean-square error in a change, were: density 1% low and 5% (45 cases); Young's modulus 18% low and 21% (29 cases); index 1% high and 3% (34 cases); dielectric constant κ 3% low and 37% (76 cases); Tauc gap 13% low and 23% (31 cases, and 1 with no value). Over amorphous materials of all sorts, they were 1% high and 2% for 50 bond lengths, and 1% high and 13% for 53 coordination numbers. No formation energy or thermal conductivity was compared. Those cases had ε∞ from VASP's finite field at one k-point, so the index and κ with our DFT code's ε∞ haven't been compared with measurements.", "properties": {"density": {"bar": "met", "least_change_taken_as_resolved": "12%"}, "Young's modulus": {"bar": "missed, with an error in a change of 21% (23% among films), against a bar of 11% and 64% for predicting no change", "least_change_taken_as_resolved": "26%"}, "refractive index": {"bar": "missed, with an error in a change of 4.1% among films, against a bar of 3.5% and 19% for predicting no change", "least_change_taken_as_resolved": "7%"}, "dielectric constant κ": {"bar": "missed, with an error in a change of 37% (45% among films), against a bar of 15% and 90% for predicting no change", "least_change_taken_as_resolved": "57%"}, "mean bond length": {"bar": "missed, with an error in a change of 2.7% among films, against a bar of 2% and 22% for predicting no change", "least_change_taken_as_resolved": "4%"}, "mean coordination number": {"bar": "missed, with an error in a change of 13% (15% among films), against a bar of 10% and 69% for predicting no change", "least_change_taken_as_resolved": "17%"}}}, "atoms_in_the_cell": {"In": 14, "O": 55, "Zn": 34}, "density_g_per_cm3": 6.137, "youngs_modulus_gpa": 97.29, "mean_coordination": 4.521, "mean_bond_length_angstrom": 2.046, "formation_energy_ev_per_atom": -1.622, "static_dielectric_constant": 13.254, "refractive_index": 2.248, "bulk_modulus_gpa": 112.492, "shear_modulus_gpa": 35.878, "electronic_dielectric_constant": 4.556, "hse06_gap_between_levels_at_gamma_ev": 2.155, "failures": [], "structure_from_the_learned_potential": {"cubic_cell_side_angstrom": 10.863, "positions_angstrom": {"In": [[0.231, 1.419, 9.476], [4.58, 4.22, 10.459], [0.498, 9.041, 8.211], [7.225, 1.78, 9.851], [5.685, 9.718, 9.488], [5.81, 0.567, 6.676], [5.927, 5.918, 3.567], [7.453, 8.994, 5.024], [1.33, 1.323, 6.467], [3.49, 9.484, 6.413], [9.276, 2.224, 1.445], [10.266, 7.624, 4.778], [2.473, 6.725, 10.588], [5.01, 6.719, 8.418]], "O": [[4.225, 7.147, 4.04], [1.056, 8.285, 3.684], [0.363, 2.575, 0.345], [0.535, 3.207, 5.751], [7.949, 0.348, 5.63], [6.501, 8.196, 8.385], [3.074, 0.721, 0.075], [9.355, 9.416, 8.726], [0.821, 5.67, 0.56], [4.696, 4.201, 3.889], [10.233, 1.321, 7.58], [3.258, 5.293, 9.193], [7.429, 2.991, 0.706], [7.928, 3.258, 8.43], [3.879, 5.778, 1.128], [8.681, 6.108, 7.818], [2.055, 8.178, 1.18], [1.876, 5.341, 3.393], [7.275, 4.295, 3.052], [9.106, 5.284, 10.772], [3.267, 10.03, 4.258], [1.995, 2.124, 8.415], [5.529, 9.626, 5.673], [5.698, 5.335, 6.919], [5.996, 2.478, 5.962], [9.146, 8.675, 6.257], [9.628, 6.336, 3.168], [3.577, 7.559, 7.107], [9.549, 8.408, 0.836], [0.891, 10.715, 1.897], [7.05, 0.28, 8.367], [0.411, 6.377, 6.049], [5.157, 2.605, 9.143], [0.627, 7.223, 9.185], [4.395, 8.036, 10.167], [1.519, 10.034, 6.786], [9.148, 0.95, 10.58], [4.326, 10.634, 8.103], [2.349, 2.344, 3.024], [10.222, 3.535, 2.803], [9.203, 9.123, 3.569], [8.531, 3.877, 5.643], [7.27, 6.861, 4.865], [6.559, 9.16, 3.004], [5.302, 1.128, 2.929], [6.199, 0.138, 0.265], [0.754, 10.279, 9.901], [6.833, 6.65, 1.741], [2.991, 4.575, 6.322], [6.121, 5.563, 9.966], [0.159, 4.205, 8.45], [3.41, 1.46, 5.845], [8.268, 1.236, 3.032], [0.317, 0.685, 4.624], [4.434, 3.081, 1.257]], "Zn": [[4.663, 1.149, 1.031], [8.244, 7.878, 2.32], [7.908, 5.033, 9.254], [2.128, 4.103, 8.026], [7.571, 5.571, 6.282], [10.65, 6.002, 7.786], [5.898, 2.992, 2.68], [0.599, 2.528, 3.91], [10.826, 4.298, 10.37], [4.817, 9.044, 3.765], [3.903, 6.199, 5.789], [2.54, 7.172, 2.941], [1.364, 4.915, 5.256], [2.123, 9.927, 0.415], [7.672, 4.922, 1.172], [3.244, 4.192, 2.529], [6.853, 0.051, 2.291], [6.136, 3.558, 7.623], [0.185, 8.818, 2.003], [8.807, 10.84, 7.409], [8.303, 7.997, 7.919], [1.732, 1.587, 1.371], [5.4, 6.959, 0.552], [9.596, 9.956, 10.579], [3.604, 1.314, 9.074], [3.631, 1.104, 3.935], [0.243, 5.309, 2.348], [7.68, 2.246, 4.895], [9.418, 0.104, 4.19], [9.731, 3.242, 7.111], [10.226, 6.899, 10.726], [1.423, 10.221, 3.77], [4.186, 3.26, 5.534], [8.986, 4.667, 3.943]]}}, "structure_relaxed_by_dft": {"cubic_cell_side_angstrom": 10.842, "positions_angstrom": {"In": [[0.231, 1.42, 9.455], [4.587, 4.203, 10.44], [0.499, 9.026, 8.198], [7.206, 1.764, 9.825], [5.674, 9.693, 9.471], [5.793, 0.572, 6.665], [5.922, 5.901, 3.57], [7.43, 8.996, 5.002], [1.321, 1.328, 6.456], [3.477, 9.464, 6.387], [9.253, 2.235, 1.437], [10.235, 7.62, 4.779], [2.472, 6.714, 10.576], [4.983, 6.701, 8.396]], "O": [[4.228, 7.136, 4.024], [1.05, 8.275, 3.703], [0.361, 2.572, 0.35], [0.517, 3.2, 5.74], [7.922, 0.347, 5.602], [6.474, 8.171, 8.366], [3.065, 0.71, 0.079], [9.34, 9.378, 8.73], [0.83, 5.667, 0.56], [4.685, 4.202, 3.875], [10.208, 1.298, 7.561], [3.257, 5.274, 9.182], [7.392, 2.989, 0.7], [7.925, 3.242, 8.419], [3.876, 5.756, 1.13], [8.677, 6.092, 7.825], [2.043, 8.162, 1.192], [1.868, 5.335, 3.395], [7.271, 4.278, 3.061], [9.097, 5.27, 10.761], [3.265, 10.016, 4.227], [1.993, 2.113, 8.4], [5.516, 9.605, 5.661], [5.687, 5.336, 6.89], [5.983, 2.477, 5.941], [9.119, 8.679, 6.251], [9.607, 6.331, 3.168], [3.557, 7.541, 7.086], [9.514, 8.384, 0.834], [0.863, 10.7, 1.892], [7.034, 0.263, 8.345], [0.387, 6.361, 6.041], [5.164, 2.593, 9.115], [0.655, 7.211, 9.171], [4.369, 8.024, 10.15], [1.519, 10.025, 6.775], [9.124, 0.96, 10.562], [4.313, 10.597, 8.085], [2.352, 2.35, 3.024], [10.198, 3.539, 2.791], [9.194, 9.115, 3.556], [8.499, 3.879, 5.641], [7.268, 6.864, 4.853], [6.552, 9.134, 2.978], [5.315, 1.129, 2.932], [6.195, 0.133, 0.261], [0.748, 10.264, 9.883], [6.815, 6.624, 1.742], [2.98, 4.564, 6.308], [6.104, 5.558, 9.93], [0.157, 4.17, 8.438], [3.403, 1.447, 5.843], [8.261, 1.248, 3.019], [0.322, 0.693, 4.62], [4.41, 3.055, 1.243]], "Zn": [[4.652, 1.12, 1.04], [8.225, 7.851, 2.319], [7.892, 5.017, 9.252], [2.137, 4.094, 8.016], [7.57, 5.587, 6.283], [10.646, 5.976, 7.789], [5.892, 2.991, 2.642], [0.596, 2.531, 3.892], [10.824, 4.293, 10.354], [4.81, 9.027, 3.738], [3.897, 6.18, 5.764], [2.533, 7.169, 2.955], [1.351, 4.901, 5.244], [2.111, 9.905, 0.423], [7.68, 4.911, 1.191], [3.234, 4.198, 2.512], [6.862, 0.047, 2.27], [6.138, 3.557, 7.591], [0.169, 8.791, 2.009], [8.79, 10.785, 7.379], [8.283, 7.976, 7.918], [1.734, 1.591, 1.371], [5.396, 6.955, 0.551], [9.574, 9.945, 10.574], [3.601, 1.304, 9.052], [3.639, 1.112, 3.927], [0.243, 5.31, 2.34], [7.655, 2.251, 4.857], [9.411, 0.117, 4.175], [9.689, 3.227, 7.104], [10.204, 6.892, 10.689], [1.421, 10.208, 3.762], [4.176, 3.257, 5.519], [8.984, 4.662, 3.957]]}}, "run_times": ["melt and quench on the learned potential PET-MAD-S 1.6, 6 runs (103 atoms): 2,245 to 2,975 s each on 16 vCPUs (AMD EPYC, Intel Xeon).", "r²SCAN response to a field in our DFT code, 4 runs (103 atoms): 31 to 36 s each on one H100."]}